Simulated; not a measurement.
{"series": "Loss of X from Si(OiPr)3X as a radical, in the gas", "what_changes": "the ligand X", "about": "These values are gathered from the members' own records, and the series may have further members that aren't given here. A pair of members is compared in the methods that have both. The methods disagree on it if two put it in opposite orders, each by more than any stated margin, and it's otherwise too close to tell if one is within that margin. Signs are counted likewise. A percentage is null where the mean size is within the margin. Agreement between methods doesn't show that they're right.", "quantities": [{"quantity": "the reaction's enthalpy at 298 K, in kJ/mol", "methods_and_checks": ["Single points, in Gaussian bases, on PBE0-D3(BJ) structures, with shared vibrational and spin–orbit terms. CCSD(T) is in a triple-zeta basis, with MP2's correction to quadruple zeta. A member may never have been made. The check that follows covers only the members that are marked as within it. On 36 measured main-group bond enthalpies (nearly all to H, halogens or alkyls, and none of them to Ga or In), ωB97M-V is off by a mean of 10 kJ/mol (3.1%), and passes the marks that were set beforehand."], "members": [{"member": "SiCl(OiPr)3 (X = Cl)", "note": "It's within the check.", "ωB97M-V": 517.3, "PBE0-D3(BJ)": 496.2, "r²SCAN-D4": 494.6, "ωB97M(2)": 508.8, "CCSD(T)": 503.9}, {"member": "Si(NMe2)(OiPr)3 (X = NMe2, dimethylamido)", "ωB97M-V": 440.9, "PBE0-D3(BJ)": 409.7, "r²SCAN-D4": 394.2, "ωB97M(2)": 437.7, "CCSD(T)": 437.2}, {"member": "Si(OiPr)4 (X = OiPr, isopropoxo)", "ωB97M-V": 537.7, "PBE0-D3(BJ)": 502.9, "r²SCAN-D4": 496.7, "ωB97M(2)": 535.4, "CCSD(T)": 540.3}], "agreement": {"margin": 4.0, "all methods": {"on_each_member's_sign": {"agree": 3, "disagree": 0}, "on_each_pair's_order": {"agree": 2, "disagree": 0, "too_close_to_tell": 1}}, "PBE0-D3(BJ) against ωB97M-V": {"on_each_member's_sign": {"agree": 3, "disagree": 0}, "on_each_pair's_order": {"agree": 3, "disagree": 0}, "mean_difference": -29.0, "mean_absolute_difference_as_percent_of_the_mean_size": 5.8, "mean_absolute_difference_in_changes_between_members_as_percent_of_their_mean_size": 14.2}, "r²SCAN-D4 against ωB97M-V": {"on_each_member's_sign": {"agree": 3, "disagree": 0}, "on_each_pair's_order": {"agree": 2, "disagree": 0, "too_close_to_tell": 1}, "mean_difference": -36.8, "mean_absolute_difference_as_percent_of_the_mean_size": 7.4, "mean_absolute_difference_in_changes_between_members_as_percent_of_their_mean_size": 24.8}, "ωB97M(2) against ωB97M-V": {"on_each_member's_sign": {"agree": 3, "disagree": 0}, "on_each_pair's_order": {"agree": 3, "disagree": 0}, "mean_difference": -4.67, "mean_absolute_difference_as_percent_of_the_mean_size": 0.9, "mean_absolute_difference_in_changes_between_members_as_percent_of_their_mean_size": 6.4}, "CCSD(T) against ωB97M-V": {"on_each_member's_sign": {"agree": 3, "disagree": 0}, "on_each_pair's_order": {"agree": 3, "disagree": 0}, "mean_difference": -4.83, "mean_absolute_difference_as_percent_of_the_mean_size": 1.3, "mean_absolute_difference_in_changes_between_members_as_percent_of_their_mean_size": 16.5}}}, {"quantity": "the length of the bond that breaks, in Å", "methods_and_checks": ["Relaxed in PBE0-D3(BJ), in the DFT code. On 33 measured gas-phase bond lengths, PBE0-D3(BJ) is off by a mean of 0.009 Å (0.5%), and passes the marks that were set beforehand."], "members": [{"member": "SiCl(OiPr)3 (X = Cl)", "PBE0-D3(BJ)": 2.069}, {"member": "Si(NMe2)(OiPr)3 (X = NMe2, dimethylamido)", "PBE0-D3(BJ)": 1.703}, {"member": "Si(OiPr)4 (X = OiPr, isopropoxo)", "PBE0-D3(BJ)": 1.626}]}]}